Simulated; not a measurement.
{"formula": "TiCo6P4", "space_group": "P-6m2", "property": "magnetic ground state among collinear orders", "method": {"name": "r²SCAN", "program": "dft", "known_error": "On metals of V to Ni other than oxides and halides in our tests, it told rightly whether a magnet has a net moment or is an antiferromagnet in 82 of 96, made strong magnets' net moments 14% too large on average, and gave moments to 13 of 22 that have no magnetic order. Its competing phases and elements may have used any of our builds. Put on one zero, their energies agreed within 0.13 meV per atom in nine of ten, but about one magnetic run in fifty ended in another state."}, "notes": ["The moments are spins alone, and a site's is that within a sphere whose radius is about 0.4 of its atom's shortest bond.", "A label such as Co1 counts that element's sites, in the structure's order.", "The polarisation is averaged over about 0.1 eV.", "Moments that are too large can reverse the polarisation's sign, as they do in iron.", "r²SCAN puts the magnetic metals Cr, Fe and Co too low in energy beside many of their compounds, so one that has been made can seem unstable, most of all where that element is among its competing phases.", "In our tests r²SCAN made most magnetic metals' net moments too large, a few by over half. A weak moment can be several times too large, and even a large one may not be real."], "caution": "Some of these results are doubtful; see the notes after them.", "structure": {"cell": {"a": 6.446, "c": 3.387}, "sites": [["Ti", "1a", 0, 0, 0], ["Co", "3j", 0.534, 0.466, 0], ["Co", "3k", 0.1986, 0.8014, 0.5], ["P", "1c", "1/3", "2/3", 0], ["P", "3k", 0.8154, 0.1846, 0.5]], "relaxed_in": "r²SCAN", "starting_structure": "a calculated one, made by putting other elements into a structure from the Materials Project or the Crystallography Open Database and relaxing it with the learned potential PET-OMat"}, "values": {"magnetic_order": "ferromagnetic", "kind_of_order_is_decided_in_this_method": true, "net_moment_μB_per_formula_unit": 4.01, "magnetisation_T": 0.38, "site_moments_μB": {"Ti": 0.59, "Co1": 0.54, "Co2": 0.72, "P2": -0.04}, "spin_polarisation_at_fermi_level_percent": 62, "list_of_orders": [{"order": "parallel spins", "energy_meV_per_magnetic_atom": 0}, {"order": "spins opposed in none of the Co1–Co1 pairs at 2.57 Å and half of the Co1–Co2 pairs at 2.60 Å (0.2 μB on Ti)", "energy_meV_per_magnetic_atom": 17.5}, {"order": "spins opposed in 2/3 of the Co1–Co1 pairs at 2.57 Å and none of the Co1–Co2 pairs at 2.60 Å (0.3 μB on Ti)", "energy_meV_per_magnetic_atom": 19.6}]}, "ground_state": {"method": "r²SCAN", "program": "dft", "energy_above_hull_meV_per_atom": 32}, "notes_on_the_results": {"notes": ["By their coarse meshes of k-points, the list's energies can be several meV off.", "This is the lowest state found from 12 collinear starts. The list's distances and energies, per Ti or Co atom, are from rougher runs with fewer k-points, on the structure relaxed from parallel spins. With the two compared states relaxed and with the full k-points, the best other state lies 14.1 meV per Ti or Co atom higher. The list leaves out the state without moments, which lies at +41.", "The minority spin has a gap of 0.08 eV, with the Fermi level within 0.05 eV of its upper edge."]}}